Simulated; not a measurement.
{"fragment": "SiCl2I2", "formula": "SiCl2I2", "face": "MnP-type RhSi(011)", "about": "Part of a network of reactions for the thermal atomic layer deposition of RhSi on itself. The slab was cut from the crystal at rev-vdW-DF2's lattice (a = 5.570, b = 3.107, c = 6.393 Å), and is 7.0 Å thick, with its lowest 50% of atoms held and Si outermost. In rev-vdW-DF2 it had the lowest surface energy of 38 endings of 9 low-index faces that aren't polar, each in its smallest cell, at chemical potentials midway between those of the film's equilibria with its two neighbouring solids. In rev-vdW-DF2's tests of this slab with Cl, CO and an adatom, a finer k-mesh than the energies' moved an energy of adsorption by up to 0.02 eV (1.2%), and more held layers by 0.05 eV (3.8%), where the percentages are of those energies' mean size. The film is taken to be this form of the crystal, though it may grow in another, or be amorphous.", "method": "Plane-wave PAW DFT. rev-vdW-DF2 made the structures and vibrations, from starts that learned potentials proposed, and r²SCAN+rVV10, optB88-vdW and RPBE are single points on those structures. optB88-vdW is close kin to rev-vdW-DF2, so their agreement shows little, and RPBE has no dispersion, so it binds large fragments too weakly. A star marks what is adsorbed. Each fragment is alone in its cell on a clean face, where a film that grows is crowded and rough. Energies are electronic, with no zero-point energy unless they say so. The slab is Rh48Si48, with its lowest 48 atoms held, in a cell of 1.58 nm² by 25 Å, with a dipole correction. Its k-mesh is 2×2 shifted for structures and 2×2 shifted for energies, which are extrapolated from a Gaussian smearing of 0.2 eV. Each energy had a search for lower electronic states. rev-vdW-DF2's also tested for a magnet, and the other methods have spin only where it found one. Free molecules and solids were relaxed in rev-vdW-DF2 too, in cells and meshes of their own, and each method has one cutoff for them and the slab. Atoms count as bonded within 1.22 times the sum of their covalent radii plus 0.1 Å, and hollows of different stacking aren't told apart. Wavenumbers are with the slab held still, so by the reduced mass the stretch of a bond to one of its atoms is too low, by up to about half where that atom is much the lighter.", "search": "The learned potential PET-MAD relaxed 112 starts, which were made by bringing the free molecule down onto the face, so a form that lies behind a barrier isn't among them. It then tried 96 changes to the lowest. Another learned potential relaxed 144 more starts. DFT relaxed 5 of the proposed structures.", "known_errors": ["Against 9 binding energies of H, O and small molecules on Ru, Rh and Ir, derived from measurements, the mean absolute error was 0.33 eV (29% of the mean size) in rev-vdW-DF2, 0.49 (43%) in r²SCAN+rVV10, 0.33 (29%) in optB88-vdW and 0.29 (25%) in RPBE. In rev-vdW-DF2, all of them were too strong. RPBE's error is mostly that of NH₃ and two alkanes, which it binds too weakly or not at all. In rev-vdW-DF2, 7 differences between them of over 0.2 eV (0.61 on average) were 25% off, and 100% had the right sign. So rev-vdW-DF2 missed our pass mark (0.2 eV and 25%, with differences under 50% off and 85% right in sign). Trends between faces are barely tested. No measured case had a halogen, a precursor or a large ligand, or was on Mo or a compound.", "A random 75 early fragments were searched again, about three times as hard and from another seed. In rev-vdW-DF2 that found a state over 0.1 eV lower (3% of a mean formation energy) in 6 of them, by at most 0.8 eV. The larger ones among them had had about 50 to 65 starts on PET-MAD, where later ones have 112."], "adsorption_energy_eV": {"reaction": "SiCl2I2(g) → SiCl2I2*", "rev-vdW-DF2": -0.88, "r²SCAN+rVV10": -0.89, "optB88-vdW": -0.95, "RPBE": 0.24, "range": "1.19 eV, 161% of their mean size (0.07 eV without RPBE)", "signs": "differ, but only by RPBE's"}, "formation_energy_eV": {"reaction": "2 HCl(g) + SiH4(g) + 2 HI(g) → SiCl2I2* + 4 H2(g)", "rev-vdW-DF2": -3.75, "r²SCAN+rVV10": -3.87, "optB88-vdW": -3.9, "RPBE": -2.25, "range": "1.65 eV, 48% of their mean size (0.15 eV without RPBE)", "signs": "agree"}, "desorption": {"about": "Whole, by detailed balance with an ideal gas, assuming that every collision sticks with no barrier, on 15 sites a nm². It may react sooner. The adsorbate's atoms vibrate harmonically on a rigid slab, with imaginary modes and those under 50 cm⁻¹ raised to that, which understates the entropy of what is loosely bound.", "°C": [200, 300, 400], "rev-vdW-DF2_zero_point_change_on_adsorbing_eV": 0.0, "free_energy_of_adsorption_at_10_Pa_eV": {"rev-vdW-DF2": [0.42, 0.68, 0.93], "r²SCAN+rVV10": [0.42, 0.67, 0.93], "optB88-vdW": [0.36, 0.61, 0.87]}, "log10_rate_constant_per_s": {"rev-vdW-DF2": [8.1, 9.6, 10.5], "r²SCAN+rVV10": [8.1, 9.5, 10.5], "optB88-vdW": [7.4, 9.0, 10.1], "range": [0.7, 0.6, 0.4]}, "unbound_at_this_structure_or_too_weakly_bound_for_a_rate_in": ["RPBE"]}, "in_rev-vdW-DF2": {"bonded": "I to 1 Si; I to 2 Rh", "bonds_to_the_slab_Å": {"I4–Si(s)": [2.91], "I5–Rh(s)": [2.81, 3.2]}, "own_bonds_Å": {"Cl1–Si2": 2.06, "Si2–Cl3": 2.07, "Si2–I4": 2.54, "Si2–I5": 2.57}, "bader_charge_e": -0.02, "bader_charges_e": {"Cl1": -0.71, "Si2": 1.87, "Cl3": -0.72, "I4": -0.3, "I5": -0.15}, "work_function_eV": {"clean": 4.84, "with_it": 4.61}, "d_band_centre_of_the_bonded_atoms_when_clean_eV": -2.06, "largest_move_of_a_slab_atom_Å": 0.11, "wavenumbers_cm-1": "20 24 27 36 40 62 78 91 102 115 127 206 332 487 541", "poses_and_their_eV_above_it_on_the_structures_mesh": [["I to 1 Si; I to 2 Rh", 0.0], ["I to 1 Rh (×2)", 0.06], ["I to 1 Rh", 0.16], ["I to 1 Rh", 0.18]], "structure_Å": "Cl1 0.00 0.00 5.63; Si2 0.53 0.02 3.64; Cl3 2.31 1.06 3.45; I4 1.00 -2.36 2.91; I5 -1.19 1.05 2.04; Si(s) 0.68 -1.87 0.06; Rh(s) -2.12 2.32 -0.74; Rh(s) -0.04 0.35 -0.43"}, "run_times": ["a search for a fragment's poses with the learned potential PET-MAD (101 atoms): 584 s on 16 vCPUs (AMD EPYC).", "relaxations with a learned potential, and not DFT (101 atoms): 23 s on one shared H100.", "rev-vdW-DF2 relaxation of a slab, 6 runs (96 to 101 atoms): 34 to 607 s each on 16 vCPUs (AMD EPYC, Intel Xeon).", "rev-vdW-DF2 single point on a slab, with a search for lower electronic states, 4 runs (96 to 101 atoms): 30 to 543 s each on 16 vCPUs (AMD EPYC, Intel Xeon).", "r²SCAN+rVV10 single point on a slab, with a search for lower electronic states, 2 runs (96 to 101 atoms): 138 to 342 s each on 16 vCPUs (AMD EPYC).", "optB88-vdW single point on a slab, with a search for lower electronic states, 2 runs (96 to 101 atoms): 26 to 49 s each on 16 vCPUs (AMD EPYC).", "RPBE single point on a slab, with a search for lower electronic states, 2 runs (96 to 101 atoms): 19 to 35 s each on 16 vCPUs (AMD EPYC).", "rev-vdW-DF2 force constants of an adsorbate by finite differences in the DFT code (101 atoms): 566 s on 16 vCPUs (AMD EPYC)."]}